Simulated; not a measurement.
{"formula": "CuAlP2Se6", "space_group": "R3", "property": "band gap under pressure", "method": {"name": "r²SCAN+rVV10, from cells of slightly less and more volume with the shape and atoms relaxed, at 0 K", "program": "dft", "known_error": "In our tests of r²SCAN on nine mostly stiff crystals without moments, the gap's dE/d ln V was on average 1.0 eV from the measured one and its dE/dP 7 meV per GPa, though a soft crystal's error per GPa can be many times that."}, "notes": ["Its molecules, chains or layers are only weakly bound to one another, so the modulus, and any slope per GPa, is rough.", "The remaining notes are on the crystal's structure and ground state.", "r²SCAN+rVV10 puts Cu's and Ag's filled d levels too high, so such a compound's gap is typically 0.6 to 1.1 eV too narrow, and can close."], "caution": "The crystal's structure or ground state is in some doubt; see the notes after the results.", "structure": {"cell": {"a": 6.299, "c": 20.07}, "sites": [["Cu", "3a", 0, 0, 0], ["Al", "3a", 0, 0, 0.4033], ["P", "3a", 0, 0, 0.6747], ["P", "3a", 0, 0, 0.7848], ["Se", "9b", 0.0105, 0.3477, 0.1454], ["Se", "9b", 0.0252, 0.6497, 0.9774]], "relaxed_in": "r²SCAN+rVV10", "starting_structure": "a calculated one from the Materials Project"}, "values": {"gap_slope_with_pressure_meV_per_GPa": null, "gap_slope_with_log_volume_eV": null, "least_direct_gap_slope_with_log_volume_eV": -1.05, "hydrostatic_bulk_modulus_GPa": 24.0}, "ground_state": {"method": "r²SCAN+rVV10", "program": "dft", "energy_above_hull_meV_per_atom": 0, "band_gap_eV": 1.66, "magnetic_order": "none"}, "notes_on_the_results": {"notes": ["With 2% less and more volume (steps of 0.02 in ln V), and the shape and atoms relaxed, the pressure changes by +0.52 and −0.44 GPa, which is a bulk modulus of 24.0 GPa. Each 1% of volume changes a by 0.14% and c by 0.72%.", "The r²SCAN+rVV10 gap changes by +15 meV when squeezed and by −28 meV when stretched. Those make no single slope, as the top of the valence bands moves to another k-point when squeezed. The squeezed side alone gives a dE/d ln V of −0.75 eV and the stretched side −1.40, and neither counts as a result.", "The least direct gap changes by +20 meV when squeezed and by −22 meV when stretched, so its dE/d ln V is −1.05 eV and its dE/dP is 43.7 meV per GPa.", "The remaining notes are on the crystal's structure and ground state.", "The crystal's relaxation moved far from the starting structure."]}, "run_times": {"this_property": ["r²SCAN+rVV10 relaxation in a fixed cell, 5 runs (10 atoms, 196 k-points): from 11 s (2 steps) to 33 s (5 steps) on 16 vCPUs (AMD EPYC), summing to 2.1 min.", "r²SCAN+rVV10 single point with band energies, 3 runs (10 atoms, 50 k-points, bands at 40 k-points): 18 to 22 s each on 4 vCPUs (AMD EPYC), summing to 61 s.", "Together these used 38 vCPU-minutes."]}}